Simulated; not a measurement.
{"formula": "NaLiUF6", "space_group": "P4_2nm", "property": "orbital make-up of the electronic states", "method": {"name": "r²SCAN+U (U = 1 eV on uranium), with Löwdin's projections of the states", "program": "dft", "known_error": "We haven't tested it with a U on an f shell, and without a U another choice of orbitals often changes a share by 10 to 60% of itself, and typically moves a centre by 0.1 eV, or by 0.3 for an early metal's d and 0.7 for a metal's p."}, "notes": ["The DFT code projects the states on free atoms' orbitals, made orthogonal by Löwdin's method, and our own script averages over energy, so counts and shares are approximate.", "A shell's centre is the mean energy of the middle 80% of its filled states, over all its element's atoms, and its marks are the means around their 10% and 90% points. Its count includes its share of the bonds, so a formally empty shell has one too.", "What a shell has below the lowest energy that is counted, as in the 2s bands of N, O and F, is left out, so its count can be short.", "Energies are from the valence-band top, and states are counted down to −12 eV. A shell may have gaps between its marks, so its centre is a mean and needn't be a level. Weight in a distant band can pull a mark far out, and the centre too.", "The U lowers the filled states of the shell that it acts on and raises the empty ones, so these figures depend on its size.", "In reality the 5f states of U are much changed by spin–orbit coupling and by correlation, which are left out, so their figures are only a rough guide.", "The shares of the highest filled and the lowest empty state are means over any states that are degenerate with them. Those within 0.3 eV can differ, since a flatter band nearby can outweigh that state.", "The rest of the states lies in shells that aren't named, such as most elements' outer s, or in no orbital, as between the atoms. Most metals' empty p shells aren't projected on, so their neighbours' counts and shares take in part of that weight.", "The d shell of U is wide enough to take in part of the neighbours' states, so its weight in the filled states can be too high.", "The remaining notes are on the crystal's structure and ground state.", "The ground state's moments on uranium are the spins alone, without the orbital moments that spin–orbit coupling brings. The real moments on uranium, and their order, may be quite different, or they may vanish.", "In our tests on UO₂, CeO₂ and CeF₃, the gap in r²SCAN+U was about 1 to 3 eV too narrow (against the measured gaps in Chen and Kaltsoyannis, J. Phys. Chem. C 126, 11426, 2022; Lukens et al., Chemical Science, 2023; and Itoh et al., Journal of Luminescence, 2009).", "With spin–orbit coupling a gap in r²SCAN+U is usually too narrow, so it needn't be nearer the real one than the gap without.", "r²SCAN+U can choose the wrong magnetic order, or give one to a crystal that really has none."], "caution": "The crystal's structure or ground state is in some doubt; see the notes after the results.", "values": {"filled_shells": {"U 6d": {"electrons_per_atom": 1.1, "centre_eV": -5.68, "lower_mark_eV": -6.2, "upper_mark_eV": -4.9}, "U 5f": {"electrons_per_atom": 2.7, "centre_eV": -1.21, "lower_mark_eV": -5.0, "upper_mark_eV": 0.0}, "F 2p": {"electrons_per_atom": 5.5, "centre_eV": -4.86, "lower_mark_eV": -6.0, "upper_mark_eV": -4.1}}, "shares_within_0.3_eV_of_the_valence_band_top_percent": {"U 5f": 93, "F 2p": 6, "the rest": 1}, "shares_within_0.3_eV_of_the_conduction_band_bottom_percent": {"U 5f": 91, "F 2p": 7, "the rest": 2}, "shares_of_the_highest_filled_state_percent": {"U 5f": 92, "F 2p": 7, "the rest": 1}, "shares_of_the_lowest_empty_state_percent": {"U 5f": 91, "F 2p": 7, "the rest": 2}, "other_spins_edge_below_the_valence_band_top_eV": 3.82, "other_spins_edge_above_the_conduction_band_bottom_eV": 0.65, "top_and_bottom_have_opposite_spins": false}, "structure": {"cell": {"a": 5.037, "c": 10.066}, "sites": [["Na", "2a", 0, 0, 0], ["Li", "2a", 0, 0, 0.3268], ["U", "2a", 0, 0, 0.6645], ["F", "4c", 0.1878, 0.1878, 0.4922], ["F", "4c", 0.1923, 0.1923, 0.1763], ["F", "4c", 0.2083, 0.2083, 0.8243]], "relaxed_in": "r²SCAN+U (U = 1 eV on uranium)", "starting_structure": "a calculated one from the Alexandria database"}, "ground_state": {"method": "r²SCAN+U", "program": "dft", "energy_above_hull_meV_per_atom": 78, "magnetic_order": "ferromagnetic", "kind_of_order_is_decided_in_this_method": false}, "notes_on_the_results": {"notes": ["The remaining notes are on the crystal's structure and ground state.", "The magnetic order is undecided, since the lowest states are too close to rank with confidence.", "An order of the f orbitals strains the crystal by up to 1.1% and shifts atoms by up to 0.05 Å, which is averaged out in the structure that is given.", "The electrons with a U may settle in several states, and this is the lowest that a search found in this cell. An order of f orbitals can distort a crystal far more here than it really does."]}, "run_times": {"this_property": ["r²SCAN+U single point with density of states (18 atoms, 75 k-points, 726-point k-mesh for the density of states, spin-polarised): 3.8 min on 16 vCPUs (Intel Xeon)."]}}